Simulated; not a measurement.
{"formula": "K2Cu2Cl7", "space_group": "P-1", "property": "effective masses", "method": {"name": "r²SCAN+rVV10 without spin–orbit coupling or phonons, as the bare bands' conductivity masses, averaged over each edge's carriers at 300 K", "program": "The DFT code and BoltzTraP2 26.3.1"}, "notes": ["A carrier's mass is the harmonic mean over directions.", "The distance to the next band is the least at one k-point, among the states within 0.1 eV of the edge.", "The moments are held in their order, which a real crystal may have lost at 300 K. Another order, even of nearly the same energy, can halve or double a heavy mass.", "The remaining notes are on the crystal's structure and ground state.", "r²SCAN+rVV10 can choose the wrong magnetic order, or give one to a crystal that really has none."], "caution": "Some of these results are doubtful; see the notes after them.", "values": {"electron_mass_mₑ": 3.3, "electron_masses_by_direction_mₑ": {"at 24° from [111]": 1.5, "at 7° from [1−11]": 4.2, "at 23° from [1−1−1]": 44}, "electron_density_of_states_mass_mₑ": 4.2, "effective_density_of_conduction_states_at_300_K_per_cm3": 2.2e+20, "distance_to_the_next_conduction_band_of_its_spin_eV": 0.12, "hole_mass_mₑ": 2.7, "hole_masses_by_direction_mₑ": {"at 25° from [101]": 1.1, "at 16° from b": 6.4, "at 29° from [1−1−1]": 21}, "hole_density_of_states_mass_mₑ": 8.1, "effective_density_of_valence_states_at_300_K_per_cm3": 5.8e+20, "distance_to_the_next_valence_band_of_its_spin_eV": 0.01}, "structure": {"cell": {"a": 4.074, "b": 8.132, "c": 8.517, "alpha": 111.87, "beta": 89, "gamma": 91.14}, "sites": [["K", "2i", 0.1933, 0.3142, 0.6963], ["Cu", "2i", 0.3314, 0.1828, 0.211], ["Cl", "1a", 0, 0, 0], ["Cl", "2i", 0.3274, 0.3816, 0.0945], ["Cl", "2i", 0.3105, 0.9855, 0.3275], ["Cl", "2i", 0.2611, 0.6719, 0.6122]], "relaxed_in": "r²SCAN+rVV10", "starting_structure": "a calculated one from the Alexandria database"}, "ground_state": {"method": "r²SCAN+rVV10", "program": "dft", "energy_above_hull_meV_per_atom": 60, "magnetic_order": "antiferromagnetic"}, "notes_on_the_results": {"notes": ["The gap of these bands, 0.40 eV, is well under HSE06's, 0.83, so their edges may be other states than the real ones, or have other shapes.", "The real crystal may be a metal, without these band edges.", "The magnetic cell is twice as large as the crystal's primitive cell. That folds the bands, so the next band can be the same one, brought from another wavevector.", "A check of the slopes at some points suggests that the interpolation makes the electrons about 8% too heavy.", "The remaining notes are on the crystal's structure and ground state.", "The crystal's relaxation moved far from the starting structure.", "In r²SCAN+rVV10, a gap as narrow as this crystal's is often half the real one, or less."], "on_the_method": {"known_error": "We have no test on magnets or on bands as narrow as its electrons', whose masses depend strongly on the functional, and whose real carriers often hop as small polarons."}}, "run_times": {"this_property": ["r²SCAN+rVV10 single point with band energies, 7 runs (22 atoms, 80 k-points, spin-polarised): from 35 s (bands at 1 k-point) to 2.2 min (bands at 320 k-points) on 16 vCPUs (Intel Xeon), summing to 10 min.", "BoltzTraP2, band interpolation and Boltzmann transport (22 atoms, 18 bands, 605 irreducible k-points): 41 s on 4 vCPUs (AMD EPYC).", "Together these used 2.7 vCPU-hours."]}}